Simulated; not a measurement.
{"formula": "RuGa2", "space_group": "Fddd", "property": "relaxed structure and ground state", "method": {"name": "HSEsol", "program": "dft", "in_general": "The crystal is relaxed with density functional theory in a plane-wave PAW code, using HSEsol, a hybrid of PBEsol with a quarter of exact exchange at short range, with spin. DFT starts from a learned potential's guess (PET-MAD or PET-OMat) where that lies near the starting structure, and from the starting structure too where the guess goes far. A few collinear magnetic orders are tried wherever a moment survives, and the relaxation keeps the starting symmetry unless such an order lowers it. All this is at 0 K, for perfectly ordered crystals, without zero-point energy, spin–orbit coupling, a Hubbard U or long-range dispersion forces. Here r²SCAN relaxes each crystal first and searches its magnetic orders. HSEsol then relaxes it again on a coarser k-mesh, and its energy is corrected to the usual mesh by the change that r²SCAN shows between the two. In HSE06, where we tested it, that leaves an error of about 2 meV per atom in an insulator, and up to 20 in a metal. Where both functionals give a crystal no moments and a gap of over 0.15 eV, and r²SCAN shows that the coarser mesh displaces its structure, that is corrected in the same way.", "caveats": ["HSEsol keeps HSE06's screening length, which HSE06's authors chose partly by its agreement with 13 solids' measured band gaps, and this crystal may have been among them."]}, "structure": {"origin_choice": 2, "cell": {"a": 4.682, "b": 8.089, "c": 8.615}, "sites": [["Ru", "8a", 0.125, 0.125, 0.125], ["Ga", "16f", 0.125, 0.4552, 0.125]], "relaxed_in": "HSEsol", "starting_structure": "a calculated one from the Materials Project", "before_relaxation": {"space_group": "Fddd", "origin_choice": 2, "cell": {"a": 4.727, "b": 8.189, "c": 8.69}, "sites": [["Ru", "8a", 0.125, 0.125, 0.125], ["Ga", "16f", 0.125, 0.4559, 0.125]]}}, "values": {"volume_Å3_per_atom": 13.6, "density_g_per_cm3": 9.79, "formation_energy_eV_per_atom": -0.584, "band_gap_eV": 0.59, "least_direct_gap_eV": 1.58, "magnetic_order": "none"}, "notes_on_the_results": {"notes": ["Relaxed RuGa₂: space group Fddd, 6 atoms in the primitive cell, 13.60 Å³ per atom, 9.79 g/cm³", "Neighbours: Ru has 10 Ga (4 at 2.54, 2 at 2.67 and 4 at 2.71 Å) and 4 Ru at 3.18 Å. Ga has 5 Ru (2 at 2.54, 1 at 2.67 and 2 at 2.71 Å) and 5 Ga (2 at 2.56, 2 at 2.68 and 1 at 2.75 Å).", "Formation energy: −0.584 eV per atom, from hcp Ru (space group P6_3/mmc) and α-Ga (space group Cmce).", "Magnetism: no moments. No lower state with moments came from a search in r²SCAN, or from a start with high spins in HSEsol.", "r²SCAN had relaxed the crystal to 14.00 Å³ per atom.", "Band gap (HSEsol): 0.59 eV, indirect, from Γ to a point near k = (0.67, 0, 0). The least direct gap is 1.58 eV, at a point near k = (0, 0, 0.56). On this structure r²SCAN's gap is 0.26 eV, and its least direct gap is 1.21 eV. Here k is in the reciprocal axes of the conventional cell."]}, "run_times": {"this_calculation": ["r²SCAN single point, 6 runs (6 atoms): from 5 s (162 k-points, light settings) to 8 s (8×8×8 k-mesh) on 4 vCPUs (AMD EPYC), summing to 40 s.", "r²SCAN relaxation (6 atoms, 6×6×6 k-mesh, 6 steps): 10 s on 4 vCPUs (AMD EPYC).", "HSEsol single point, 3 runs (6 atoms, 5×5×5 k-mesh): from 22 s to 93 s (spin-polarised) on 16 vCPUs, summing to 2.7 min.", "HSEsol relaxation (6 atoms, 5×5×5 k-mesh, 7 steps): 1.7 min on 16 vCPUs (AMD EPYC).", "r²SCAN single point with band energies, 3 runs (6 atoms, 256 k-points): from 7 s (bands at 30 k-points) to 49 s (bands at 259 k-points) on 4 vCPUs, summing to 74 s.", "HSEsol single point with band energies (6 atoms, 6×6×6 k-mesh, bands at 3 k-points): 35 s on 16 vCPUs (AMD EPYC).", "Together these used 88 vCPU-minutes."]}}